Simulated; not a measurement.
{"film": "amorphous Nb₂O₅", "guest": "Ru", "charge": "+3", "method": "Plane-wave PAW DFT in our DFT code, at Γ, in fixed periodic cells with one added atom of the guest. Many starts were proposed by a learned potential, and r²SCAN found every structure here, with a cutoff of 330 eV, coarse grids and a held total spin. Energies are single points at those structures, with a free spin and the program's search for lower electronic states, in r²SCAN, r²SCAN+rVV10 and PBEsol at 570 eV, and in HSE06 and DD-PBE0 at 510 eV. (The cutoffs are smooth, and the program's warnings quote their upper ends, 10% higher.) Another method may prefer another site, spin or path than r²SCAN's. DD-PBE0 is PBE0 with 1/ε∞ of exact exchange, here 0.21. A full shell with a wide gap was tested for a magnetic state only in r²SCAN. There is no spin–orbit coupling, and no thermal or zero-point term. A cell's highest filled and lowest empty Kohn–Sham levels are given where they lie at the guest, shifted for its images, which can put them outside the gap.", "cells": "The film is modelled by 6 periodic cells, with no surface, which were chosen from 8 for a low energy and a wide gap. First the learned potential PET-MAD-S 1.6 quenched them from the melt at a median rate of about 60 K/ps, with springs to keep hot anions from pairing. r²SCAN, in an earlier build of our DFT code, then aged each by keeping whichever of over 100 local disturbances lowered it, and r²SCAN+rVV10 relaxed it to zero stress. This record uses 2 of them.", "check_against_measurements": "This film and charge haven't been checked. In the method's main check, which it missed, singly charged ions' barriers in SiO₂ and As₂Se₃ were about a quarter too low. Six looser comparisons were from 56% too low to 31% too high, and four disputed or doubtful measurements were missed by factors of 2 to 9.", "known_errors": "Cells' barriers scatter by a median 21% of their mean. A missed chain leaves a barrier too high, and a missed site too low. Searched twice as hard from another seed, 11 barriers under 2.8 eV moved by a mean of 7% (37% at worst). Higher ones are usually too high: 11 moved by a mean of 12% (39% at worst), mostly downwards. The RPA, at r²SCAN's structures, differed from 113 full shells' barriers by a mean of 4%, and VASP's r²SCAN from 14 barriers by 1%. In cells four times as large, 9 barriers at charge +1 moved by a mean of 1.4%, and 3 other saddles weren't found again. Real films have rarer and deeper traps, and other defects, than a few small cells do.", "film_alone": {"atoms_in_a_cell": {"Nb": 30, "O": 75}, "density_g_per_cm3": 4.68, "r²SCAN_permittivity_at_Γ_as_a_median_of_three_cells": {"static": 28.26, "optical": 4.8}, "gap_at_Γ_eV": {"r²SCAN": 3.12, "r²SCAN+rVV10": 3.12, "PBEsol": 2.72, "HSE06": 4.12, "DD-PBE0": 4.53}}, "definitions": "A cell's barrier is the highest top on the lowest chain of hops found that takes the guest from its lowest site to a site at least 10 Å away, and counts from the lowest site. The search, in r²SCAN, pulled the guest from the low sites in many directions, ran elastic bands between some of them, converged the saddles that mattered, and relaxed to both sides of each. The other methods were run only at the first site and r²SCAN's one or two highest tops, so they can miss their own highest. It's that atom's own barrier, with no field and no other defect. The charge is the whole cell's, and the barrier has no correction for its images. The film's strain energy is that of its atoms as they stand, with the guest taken away, over the untouched film. Its lasting change compares the last site with the first, each emptied and relaxed. Two of the film's atoms count as bonded up to 0.33 Å over their covalent radii's sum, unless both are Si, Ge, B or P and they share two or more N, O or C neighbours. A bond is listed as broken or made only if their distance also changes by over 0.5 Å, and a metal's contacts with metals, Si or Ge aren't listed.", "mean_barrier_eV": {"r²SCAN": 1.99, "r²SCAN+rVV10": 1.99, "PBEsol": 2.1, "HSE06": 2.02, "DD-PBE0": 2.01}, "methods_spread_percent_of_r²SCAN's": 6, "methods_agree_on_the_cells'_order": true, "rates": {"about": "log₁₀ of the rate a second of such a move, from each method's mean barrier, with an assumed prefactor of 10¹³ a second, no field, and the film and the charge unchanged. An error of 0.2 eV is 1.5 powers of ten at 400 °C.", "100 °C": {"r²SCAN": -13.9, "r²SCAN+rVV10": -13.9, "PBEsol": -15.4, "HSE06": -14.3, "DD-PBE0": -14.1, "r²SCAN's_slowest_and_fastest_cells": [-16.9, -10.9]}, "400 °C": {"r²SCAN": -1.9, "r²SCAN+rVV10": -1.9, "PBEsol": -2.7, "HSE06": -2.1, "DD-PBE0": -2.0, "r²SCAN's_slowest_and_fastest_cells": [-3.6, -0.2]}}, "by_cell": {"cell 1": {"search": "13 paths that a learned potential proposed, 433 pulls and 30 bands met 250 sites and 57 converged saddles, in 18,283 force calls, of which the last 2,915 gained little or nothing.", "barrier_eV": {"r²SCAN": 2.21, "r²SCAN+rVV10": 2.22, "PBEsol": 2.22, "HSE06": 2.11, "DD-PBE0": 2.13}, "r²SCAN": {"lowest_site": {"film's_bonds_changed": {"broken": {"Nb–O": 2}, "made": {"Nb–O": 1}}, "neighbours_Å": "O 1.96, O 1.98, O 1.98, O 2.01, O 2.04, O 2.09, Nb 2.59", "guest's_Bader_charge_e": 1.6, "cell's_moment_μB": 1.0, "guest's_Hirshfeld_moment_μB": 0.76, "highest_filled_level": {"over_the_film's_valence_edge_eV": 0.93, "share_on_the_guest": 0.55}, "lowest_empty_level": {"over_the_film's_valence_edge_eV": 1.84, "share_on_the_guest": 0.61}, "film's_strain_energy_eV": 3.95}, "highest_top": {"distance_from_the_lowest_site_Å": 2.0, "film's_bonds_changed_since_then": {"broken": {"Nb–O": 4}, "made": {"Nb–O": 2}}, "neighbours_Å": "O 1.96, O 1.96, O 1.98, O 1.98, O 2.35, O 2.49", "guest's_Bader_charge_e": 1.48, "cell's_moment_μB": 1.0, "guest's_Hirshfeld_moment_μB": 0.75, "highest_filled_level": {"over_the_film's_valence_edge_eV": 1.31, "share_on_the_guest": 0.63}, "lowest_empty_level": {"over_the_film's_valence_edge_eV": 2.49, "share_on_the_guest": 0.47}, "film's_strain_energy_eV": 4.84}, "hops": [{"top_eV": 1.85, "neighbours_at_the_top_Å": "O 1.94, O 1.95, O 2.04, O 2.09, O 2.13, O 2.25", "next_site_eV": 0.3, "neighbours_there_Å": "O 1.96, O 1.97, O 2.00, O 2.03, O 2.04, O 2.08", "guest_moves_Å": 1.5, "film's_largest_move_Å": 0.7}, {"top_eV": 2.21, "neighbours_at_the_top_Å": "O 1.96, O 1.96, O 1.98, O 1.98, O 2.35, O 2.49", "next_site_eV": 0.59, "neighbours_there_Å": "O 1.96, O 1.98, O 2.02, O 2.05, O 2.07, O 2.26", "guest_moves_Å": 3.5, "film's_largest_move_Å": 1.2, "lesser_sites_passed": 11}, {"top_eV": 1.91, "top_is": "the highest point of a pull or a band, as no saddle converged", "neighbours_at_the_top_Å": "O 1.93, O 1.95, O 2.04, O 2.12, O 2.18, O 2.21", "next_site_eV": 0.49, "neighbours_there_Å": "O 1.93, O 2.00, O 2.01, O 2.02, O 2.07, O 2.15, Nb 2.56", "guest_moves_Å": 1.0, "film's_largest_move_Å": 1.4, "lesser_sites_passed": 2}, {"top_eV": 1.71, "top_is": "the highest point of a pull or a band, as no saddle converged", "neighbours_at_the_top_Å": "O 1.91, O 1.98, O 2.06, O 2.08, O 2.47", "next_site_eV": 0.57, "neighbours_there_Å": "O 1.94, O 1.98, O 1.99, O 2.08, O 2.27, O 2.29", "guest_moves_Å": 3.9, "film's_largest_move_Å": 1.5, "lesser_sites_passed": 9}, {"neighbours_at_the_top_Å": "O 1.94, O 1.95, O 1.96, O 2.00, O 2.62", "next_site_eV": 0.47, "neighbours_there_Å": "O 1.98, O 2.02, O 2.09, O 2.10, O 2.12, O 2.15", "guest_moves_Å": 3.2, "film's_largest_move_Å": 0.5, "lesser_sites_passed": 3}, {"neighbours_at_the_top_Å": "O 1.92, O 1.97, O 2.06, O 2.15, O 2.40", "next_site_eV": 1.74, "neighbours_there_Å": "O 1.97, O 1.99, O 2.02, O 2.04, O 2.23", "guest_moves_Å": 4.4, "film's_largest_move_Å": 1.1, "lesser_sites_passed": 6}], "film's_bonds_changed_at_the_end": {"broken": {"Nb–O": 2}, "made": {"Nb–O": 3}}, "lasting_change_in_the_film_eV": 0.28}}, "cell 2": {"search": "9 paths that a learned potential proposed, 552 pulls and 24 bands met 348 sites and 67 converged saddles, in 23,620 force calls, of which the last 2,338 gained little or nothing.", "barrier_eV": {"r²SCAN+rVV10": 1.76, "PBEsol": 1.98, "HSE06": 1.92, "DD-PBE0": 1.89}, "r²SCAN": {"lowest_site": {"film's_bonds_changed": {"broken": {"Nb–O": 2}, "made": {"Nb–O": 5}}, "neighbours_Å": "O 1.97, O 2.02, O 2.03, O 2.06, O 2.13, O 2.15, Nb 2.62", "guest's_Bader_charge_e": 1.61, "cell's_moment_μB": 1.0, "guest's_Hirshfeld_moment_μB": 0.78, "highest_filled_level": {"over_the_film's_valence_edge_eV": 1.05, "share_on_the_guest": 0.68}, "lowest_empty_level": {"over_the_film's_valence_edge_eV": 2.04, "share_on_the_guest": 0.6}, "film's_strain_energy_eV": 3.15, "atoms_within_3.6_Å_of_the_guest_xyz": "O 1.20 0.13 1.56; O -1.49 1.06 0.86; O -1.28 -1.35 0.81; O -1.22 -0.07 -1.66; O 0.82 -1.53 -1.24; O 1.48 1.46 -0.56; Nb -1.07 -2.12 -1.11; Nb 2.34 1.88 1.38; O 0.48 2.92 1.50; O 0.87 -2.43 2.19; O 1.03 0.29 -3.24; Nb -2.87 -0.69 1.71; Nb -1.29 2.88 1.34; Nb -0.88 0.87 -3.27; Nb 1.01 -0.84 3.31; Nb 2.04 1.78 -2.34"}, "highest_top": {"distance_from_the_lowest_site_Å": 10.0, "film's_bonds_changed_since_then": {"made": {"Nb–O": 1}}, "neighbours_Å": "O 1.96, O 1.99, O 2.05, O 2.22, O 2.24", "guest's_Bader_charge_e": 1.57, "cell's_moment_μB": 1.0, "guest's_Hirshfeld_moment_μB": 0.82, "highest_filled_level": {"over_the_film's_valence_edge_eV": 1.09, "share_on_the_guest": 0.68}, "lowest_empty_level": {"over_the_film's_valence_edge_eV": 2.15, "share_on_the_guest": 0.66}, "film's_strain_energy_eV": 4.2}, "hops": [{"neighbours_at_the_top_Å": "O 1.88, O 1.89, O 2.10, O 2.38, O 2.43", "neighbours_there_Å": "O 1.98, O 1.98, O 2.00, O 2.10, O 2.14", "guest_moves_Å": 2.5, "film's_largest_move_Å": 0.7, "lesser_sites_passed": 1}, {"top_is": "the highest point of a pull or a band, as no saddle converged", "neighbours_at_the_top_Å": "O 1.96, O 2.03, O 2.09, O 2.10, O 2.19", "neighbours_there_Å": "O 1.99, O 2.05, O 2.05, O 2.06, O 2.06, O 2.15", "guest_moves_Å": 3.1, "film's_largest_move_Å": 0.7, "lesser_sites_passed": 4}, {"top_is": "the highest point of a pull or a band, as no saddle converged", "neighbours_at_the_top_Å": "O 2.01, O 2.02, O 2.04, O 2.16, O 2.16, O 2.36, O 2.49", "neighbours_there_Å": "O 2.00, O 2.03, O 2.05, O 2.08, O 2.12, O 2.12", "guest_moves_Å": 1.2, "film's_largest_move_Å": 1.0, "lesser_sites_passed": 1}, {"neighbours_at_the_top_Å": "O 1.97, O 1.99, O 2.03, O 2.05, O 2.08, O 2.49, Nb 2.57", "neighbours_there_Å": "O 2.00, O 2.04, O 2.06, O 2.08, O 2.08, O 2.11", "guest_moves_Å": 2.9, "film's_largest_move_Å": 0.7, "lesser_sites_passed": 8}, {"neighbours_at_the_top_Å": "O 1.89, O 2.00, O 2.02, O 2.08, O 2.11, Nb 2.56, O 2.61", "neighbours_there_Å": "O 1.94, O 1.96, O 1.97, O 2.05, O 2.06", "guest_moves_Å": 2.1, "film's_largest_move_Å": 0.6, "lesser_sites_passed": 5}, {"neighbours_at_the_top_Å": "O 1.96, O 1.99, O 2.05, O 2.22, O 2.24", "neighbours_there_Å": "O 2.02, O 2.04, O 2.05, O 2.07, O 2.21, O 2.25", "guest_moves_Å": 1.6, "film's_largest_move_Å": 2.1, "lesser_sites_passed": 3}], "film's_bonds_changed_at_the_end": {"broken": {"Nb–O": 1}, "made": {"Nb–O": 1}}, "lasting_change_in_the_film_eV": 0.04}}}, "doubts": ["Some of these results are doubtful; see the notes after them."], "notes_on_the_results": {"doubts": ["In the single step over the highest top in cell 2, one of the film's atoms moves 1.5 Å, and the guest only 0.4 Å. That may be what frees the guest, or a lower chain may avoid it."]}, "run_times": ["further relaxations at one charge, in r²SCAN at the searches' cutoff, in our DFT code, 2 runs (106 atoms): 218 to 288 s each on one H200.", "a stretch of the search for hops, in r²SCAN at the searches' cutoff, in our DFT code, 2 runs (106 atoms): 1,012 to 1,262 s each on one H200.", "searches for saddles and their ends with a learned potential, and not DFT, 4 runs (106 atoms): 624 to 847 s each on one shared H100.", "saddles from proposed paths, in r²SCAN at the searches' cutoff, in our DFT code, 2 runs (106 atoms): 14,767 to 19,051 s each on 16 vCPUs (Intel Xeon, Intel Xeon 6975P-C).", "a stretch of the search for hops, in r²SCAN at the searches' cutoff, in our DFT code, 7 runs (106 atoms): 7,609 to 8,344 s each on 16 vCPUs (Intel Xeon).", "a stretch of the search for hops, in r²SCAN at the searches' cutoff, in our DFT code, 4 runs (106 atoms): 702 to 1,990 s each on one H100.", "bands that could complete a lower chain, in r²SCAN at the searches' cutoff, in our DFT code, 3 runs (106 atoms): 72 to 147 s each on one H100.", "single points in r²SCAN, with the search for lower states, in our DFT code, 8 runs (105 to 106 atoms): 136 to 1,495 s each on 8 vCPUs (AMD EPYC 9755, Intel Xeon 6975P-C, Intel Xeon Platinum 8488C).", "single points in r²SCAN, then r²SCAN+rVV10, then PBEsol, with the search for lower states, in our DFT code, 5 runs (106 atoms): 269 to 976 s each on 8 vCPUs (AMD EPYC, AMD EPYC 9755, Intel Xeon).", "single points in HSE06, then DD-PBE0, with the search for lower states, in our DFT code, 5 runs (106 atoms): 37 to 68 s each on one H100.", "relaxations of the film with the guest taken out, in r²SCAN at the searches' cutoff, in our DFT code, 2 runs (105 atoms): 227 to 355 s each on 4 vCPUs (AMD EPYC 9755)."]}